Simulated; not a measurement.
{"material": "amorphous SiO₂/largely crystalline HfO₂ with an oxide layer of 50% V and 50% Y", "family": "dipole layers between amorphous silica and largely crystalline hafnia", "design": {"dopant": "V", "codopant": "Y", "share": 50}, "added_cations_1e14_per_cm2": {"V": 3.63, "Y": 3.63}, "method": "Learned potentials made this structure. NEP89 quenched the two films, and PET-MAD relaxed them, and then, with every mass set to 25 u, melted the middle of the stack at 5000 K, held it at 3200 K for 4.5 ps, cooled it to 1400 K in 9 ps and then to 100 K, and relaxed it. r²SCAN at 500 eV (PAW, Γ point, dipole correction) then relaxed it for up to 12 steps, towards 0.12 eV/Å. Atoms tagged 0 stayed where the potentials put them, and those tagged 2 moved as one body. The undoped stacks' and crystalline oxides' values were calculated beforehand in the DFT code, with the same PAW files. A threshold shift is the vacuum step of a blank, which is the same stack with a layer of HfO₂, less this stack's.", "check_against_measurements": "This method missed its check: for six elements, differences between mean shifts were 0.32 V off, where 0.25 was allowed and predicting no change gives 0.44. That supports a large change's direction, and not its size. The other quantities are unchecked. No measured shift was compared for V. Measured with Y alone, in other stacks: −0.14 V for 0.1 nm of its oxide, and −0.22 V for 0.7 nm (Zheng et al., IEEE Transactions on Electron Devices, 2022).", "limits": "There is no silicon channel, gate metal or fixed charge, and the layer was put at the interface by hand. The potentials have no explicit long-range electrostatics. PET-MAD's energies favour large dipoles more than r²SCAN's do, so it probably exaggerates differences between layers. The slab's free faces can set its gap. The melt's height is fixed by an assumed volume for each oxide, which the added thickness mostly repeats.", "note": "This is one small glass. Its step scatters from glass to glass by 0.6 to 1.2 V, depending on the layer, so only the mean of many is a prediction. A state's shares are as the DFT code divides it among the atoms, and another division would give other shares.", "zero_of_the_shifts": "The blank only adds HfO₂ to HfO₂, which should shift nothing, yet its vacuum step lies 0.26 ± 0.05 V from that of the stack with no layer, for an unknown cause. So the zero of these shifts is unsure by about that much, and those from the blank were mostly more negative than the measured ones. This layer's mean shift is negative from the blank and positive from the stack with no layer, so the calculation doesn't show which way it moves a threshold.", "threshold_shift_of_all_cells_V": {"mean": -0.261, "standard_error": 0.068, "cells": 127, "mean_from_the_stack_with_no_layer": 0.007}, "r2SCAN": {"vacuum_step_hafnia_less_silica_eV": -1.389, "slab_gap_eV": 2.603, "highest_filled_state_shares": {"O": 0.96, "Si": 0.04, "Hf": 0.0, "Y": 0.01, "V": 0.0}, "lowest_empty_state_shares": {"O": 0.29, "Si": 0.0, "Hf": 0.01, "Y": 0.01, "V": 0.69}, "threshold_shift_V": 0.372, "largest_force_left_eV_per_angstrom": 0.101, "dopants": {"V": {"effective_coordination_number": 3.79, "oxygen_bond_angstrom": 1.721, "share_of_its_oxygens_on_Si": 0.13, "share_of_its_oxygens_on_Hf": 0.4}, "Y": {"effective_coordination_number": 5.32, "oxygen_bond_angstrom": 2.251, "share_of_its_oxygens_on_Si": 0.22, "share_of_its_oxygens_on_Hf": 0.44}}, "Si_O_Si_bridges": 45, "oxygens_on_one_Si": 6, "O_O_bonds": 0}, "structure_from_the_learned_potentials": {"cell_angstrom": [10.5, 10.5, 30.0], "elements": "O Si O O O Si Si Si Si O O Si O O O O Si O O O O O O Si O Si O O O O O Si O O O O Si O O Si O O Si O Si Si O O O Si Si Si Si O Si Si O Si O O O Si Si O O O O O O O O O O Hf O O O Hf Hf Hf O O O Hf O O O O Hf Hf Hf Hf O Hf Hf O O O O O Hf Hf O O O Hf Hf Hf O O O O O O O Hf O O O O O O O Hf O O Hf Hf Hf O O Hf O O O O Hf O O O O O O Hf O O O O Y O O V Y O V O O V Y O Y V O O O O O O", "tags": "100111011111110000011000110101110111101010111000010100011101000001110001222211122121211111112122112221212221222211121112211212122111221122112212111111111111111111111111", "positions_angstrom": [[3.37, 0.065, 9.963], [4.524, 10.298, 6.03], [1.972, 4.996, 6.576], [1.927, 1.957, 11.15], [1.636, 5.445, 13.292], [4.516, 2.836, 12.207], [3.104, 3.962, 7.146], [0.414, 6.504, 13.632], [5.811, 7.342, 10.251], [0.832, 8.494, 10.46], [9.628, 5.625, 13.171], [0.746, 9.194, 11.919], [4.186, 1.256, 12.128], [7.86, 4.803, 11.322], [4.598, 0.019, 7.668], [3.506, 0.895, 5.366], [0.924, 6.164, 7.041], [7.426, 4.479, 6.423], [9.435, 8.549, 8.74], [3.271, 5.052, 15.365], [7.766, 1.093, 12.516], [1.912, 10.171, 6.971], [0.801, 6.593, 8.61], [9.848, 1.529, 6.374], [0.606, 7.93, 12.924], [8.123, 5.005, 12.917], [3.828, 8.836, 5.806], [9.723, 2.302, 11.387], [4.62, 3.964, 6.479], [3.3, 3.606, 13.04], [4.738, 6.14, 10.025], [10.413, 7.545, 9.543], [3.237, 8.404, 8.324], [5.866, 2.927, 13.069], [6.999, 5.997, 13.539], [4.306, 6.02, 13.095], [2.86, 0.694, 11.356], [7.57, 10.186, 7.623], [8.238, 3.545, 13.625], [2.565, 8.672, 6.85], [9.994, 10.194, 12.092], [9.697, 3.078, 6.781], [7.248, 2.222, 13.58], [5.934, 7.627, 11.851], [5.651, 6.93, 13.29], [2.15, 1.126, 6.249], [9.974, 0.565, 7.687], [9.91, 5.659, 6.657], [6.497, 2.114, 7.01], [4.703, 4.61, 9.509], [7.138, 0.727, 6.439], [9.024, 0.875, 11.452], [8.919, 4.444, 7.129], [8.658, 4.427, 8.747], [4.135, 9.626, 8.952], [8.282, 5.544, 9.933], [5.377, 8.771, 9.613], [3.204, 5.073, 13.793], [6.092, 4.233, 8.625], [2.136, 9.98, 12.181], [2.488, 2.455, 7.145], [8.942, 10.105, 8.505], [6.124, 3.7, 7.082], [1.508, 7.546, 6.367], [8.492, 1.073, 5.595], [7.17, 6.705, 9.592], [8.624, 0.268, 9.976], [9.57, 6.445, 10.381], [3.309, 4.565, 8.611], [6.03, 0.002, 5.494], [0.724, 1.404, 5.517], [4.652, 3.583, 10.768], [3.592, 2.71, 22.816], [5.342, 3.827, 23.097], [0.095, 5.237, 22.615], [5.335, 5.198, 24.566], [7.657, 6.231, 18.601], [7.041, 0.093, 20.38], [7.069, 5.333, 20.416], [7.095, 1.244, 24.206], [7.092, 10.487, 22.624], [8.683, 1.274, 20.504], [1.841, 10.447, 24.578], [5.172, 2.816, 19.094], [7.089, 7.961, 22.807], [8.795, 6.522, 20.813], [1.886, 9.305, 20.865], [0.425, 6.825, 19.332], [1.84, 8.266, 18.919], [3.582, 0.247, 20.475], [0.041, 5.274, 20.537], [1.762, 2.463, 18.758], [3.58, 5.238, 22.615], [9.022, 2.809, 19.118], [8.845, 3.825, 23.1], [8.838, 5.2, 24.567], [1.764, 1.374, 20.54], [5.218, 3.94, 20.97], [8.847, 10.448, 24.576], [5.342, 10.448, 24.58], [5.339, 9.078, 23.107], [3.722, 5.224, 20.521], [3.589, 10.486, 22.623], [0.091, 10.007, 15.839], [0.094, 2.71, 22.817], [3.585, 6.489, 24.2], [1.842, 3.828, 23.103], [0.024, 0.168, 20.437], [0.094, 10.488, 22.619], [0.088, 7.962, 22.81], [5.346, 2.39, 24.626], [1.834, 7.641, 24.63], [8.949, 4.002, 20.908], [7.124, 3.544, 19.375], [5.269, 9.351, 20.97], [3.593, 1.241, 24.206], [10.456, 1.414, 18.767], [3.28, 6.842, 19.42], [9.152, 7.935, 17.162], [1.845, 2.39, 24.634], [5.34, 7.638, 24.628], [0.054, 9.293, 18.951], [5.414, 1.32, 20.577], [7.087, 6.491, 24.196], [5.4, 5.074, 18.683], [7.085, 5.236, 22.611], [5.22, 7.995, 19.407], [8.84, 9.078, 23.103], [0.094, 1.239, 24.207], [6.519, 9.756, 16.381], [3.704, 9.398, 18.895], [8.964, 7.874, 19.339], [7.096, 2.711, 22.813], [8.835, 7.64, 24.627], [7.08, 8.878, 19.143], [1.874, 4.479, 21.034], [1.838, 9.078, 23.104], [3.588, 7.961, 22.816], [2.616, 10.41, 15.058], [8.46, 3.689, 17.296], [1.839, 5.198, 24.577], [8.843, 2.391, 24.633], [8.878, 9.28, 20.935], [0.088, 6.492, 24.2], [7.092, 1.613, 15.083], [0.387, 6.919, 15.206], [3.596, 1.54, 18.87], [5.444, 7.887, 14.58], [4.115, 9.217, 16.211], [5.816, 3.137, 17.134], [5.147, 7.573, 17.393], [6.926, 4.457, 17.451], [3.724, 5.815, 17.281], [6.617, 5.44, 16.136], [1.3, 0.825, 15.482], [3.196, 4.041, 18.818], [1.686, 1.828, 16.818], [6.331, 0.927, 16.592], [7.06, 7.568, 16.245], [0.236, 3.935, 19.011], [0.805, 3.102, 12.469], [9.964, 8.376, 15.723], [5.474, 6.581, 20.802], [6.81, 1.104, 18.359], [4.696, 0.903, 16.474], [2.434, 7.89, 17.055], [0.81, 1.821, 14.217], [8.681, 8.379, 14.725]]}, "structure_after_r2SCAN": {"cell_angstrom": [10.5, 10.5, 30.0], "elements": "O Si O O O Si Si Si Si O O Si O O O O Si O O O O O O Si O Si O O O O O Si O O O O Si O O Si O O Si O Si Si O O O Si Si Si Si O Si Si O Si O O O Si Si O O O O O O O O O O Hf O O O Hf Hf Hf O O O Hf O O O O Hf Hf Hf Hf O Hf Hf O O O O O Hf Hf O O O Hf Hf Hf O O O O O O O Hf O O O O O O O Hf O O Hf Hf Hf O O Hf O O O O Hf O O O O O O Hf O O O O Y O O V Y O V O O V Y O Y V O O O O O O", "tags": "100111011111110000011000110101110111101010111000010100011101000001110001222211122121211111112122112221212221222211121112211212122111221122112212111111111111111111111111", "positions_angstrom": [[3.368, 0.075, 9.935], [4.524, 10.298, 6.03], [1.972, 4.996, 6.576], [1.985, 1.976, 11.086], [1.762, 5.438, 13.157], [4.566, 2.778, 12.17], [3.104, 3.962, 7.146], [0.511, 6.435, 13.538], [5.815, 7.328, 10.235], [0.856, 8.471, 10.438], [9.755, 5.516, 13.052], [0.765, 9.167, 11.89], [4.216, 1.203, 12.109], [7.878, 4.763, 11.275], [4.598, 0.019, 7.668], [3.506, 0.895, 5.366], [0.924, 6.164, 7.041], [7.426, 4.479, 6.423], [9.435, 8.549, 8.74], [3.325, 5.007, 15.27], [7.773, 1.046, 12.442], [1.912, 10.171, 6.971], [0.801, 6.593, 8.61], [9.848, 1.529, 6.374], [0.659, 7.904, 12.907], [8.216, 4.947, 12.853], [3.828, 8.836, 5.806], [9.782, 2.242, 11.4], [4.62, 3.964, 6.479], [3.358, 3.539, 13.005], [4.745, 6.116, 10.046], [10.41, 7.545, 9.534], [3.237, 8.404, 8.324], [5.92, 2.883, 13.028], [7.14, 5.971, 13.494], [4.452, 5.917, 13.027], [2.875, 0.693, 11.331], [7.57, 10.186, 7.623], [8.31, 3.492, 13.564], [2.565, 8.672, 6.85], [9.989, 10.126, 12.07], [9.697, 3.078, 6.781], [7.31, 2.182, 13.508], [6.004, 7.606, 11.827], [5.767, 6.86, 13.245], [2.15, 1.126, 6.249], [9.974, 0.565, 7.687], [9.91, 5.659, 6.657], [6.497, 2.114, 7.01], [4.707, 4.593, 9.507], [7.138, 0.727, 6.439], [9.056, 0.83, 11.431], [8.919, 4.444, 7.129], [8.658, 4.427, 8.747], [4.135, 9.626, 8.952], [8.277, 5.547, 9.909], [5.366, 8.761, 9.618], [3.296, 5.023, 13.703], [6.092, 4.233, 8.625], [2.133, 9.984, 12.138], [2.488, 2.455, 7.145], [8.942, 10.105, 8.505], [6.124, 3.7, 7.082], [1.508, 7.546, 6.367], [8.492, 1.073, 5.595], [7.163, 6.693, 9.554], [8.632, 0.258, 9.962], [9.552, 6.458, 10.37], [3.309, 4.565, 8.611], [6.03, 0.002, 5.494], [0.724, 1.404, 5.517], [4.68, 3.528, 10.733], [3.808, 2.572, 22.653], [5.558, 3.688, 22.934], [0.311, 5.098, 22.452], [5.551, 5.059, 24.403], [7.867, 6.099, 18.43], [7.251, -0.041, 20.228], [7.285, 5.193, 20.249], [7.311, 1.105, 24.043], [7.308, 10.349, 22.462], [8.883, 1.134, 20.332], [2.057, 10.309, 24.415], [5.378, 2.679, 18.95], [7.305, 7.822, 22.644], [9.004, 6.37, 20.652], [2.106, 9.171, 20.712], [0.644, 6.697, 19.208], [2.048, 8.139, 18.779], [3.787, 0.12, 20.325], [0.256, 5.126, 20.375], [1.968, 2.345, 18.624], [3.796, 5.099, 22.452], [9.229, 2.674, 18.941], [9.061, 3.687, 22.937], [9.054, 5.062, 24.404], [1.962, 1.236, 20.387], [5.425, 3.802, 20.81], [9.063, 10.31, 24.414], [5.558, 10.31, 24.417], [5.555, 8.94, 22.944], [3.93, 5.083, 20.364], [3.805, 10.348, 22.46], [0.269, 9.899, 15.684], [0.31, 2.572, 22.654], [3.801, 6.35, 24.038], [2.058, 3.69, 22.94], [0.226, 0.04, 20.276], [0.31, 10.35, 22.456], [0.304, 7.824, 22.647], [5.562, 2.252, 24.463], [2.05, 7.503, 24.467], [9.168, 3.852, 20.739], [7.333, 3.406, 19.217], [5.474, 9.223, 20.822], [3.809, 1.103, 24.043], [10.663, 1.289, 18.612], [3.487, 6.719, 19.294], [9.33, 7.849, 17.042], [2.061, 2.252, 24.471], [5.556, 7.5, 24.465], [0.269, 9.168, 18.796], [5.629, 1.186, 20.431], [7.303, 6.353, 24.033], [5.628, 4.932, 18.528], [7.301, 5.098, 22.448], [5.415, 7.871, 19.285], [9.056, 8.94, 22.94], [0.31, 1.101, 24.044], [6.718, 9.643, 16.261], [3.91, 9.28, 18.744], [9.186, 7.74, 19.202], [7.312, 2.573, 22.65], [9.051, 7.502, 24.464], [7.288, 8.733, 19.003], [2.084, 4.305, 20.862], [2.054, 8.94, 22.941], [3.804, 7.823, 22.653], [2.8, 10.288, 14.923], [8.646, 3.565, 17.129], [2.055, 5.06, 24.414], [9.059, 2.253, 24.47], [9.097, 9.141, 20.781], [0.304, 6.354, 24.037], [7.232, 1.534, 14.991], [0.468, 6.772, 15.123], [3.798, 1.421, 18.738], [5.553, 7.781, 14.548], [4.295, 9.092, 16.096], [6.011, 2.976, 16.994], [5.335, 7.452, 17.29], [7.105, 4.317, 17.304], [3.922, 5.707, 17.153], [6.753, 5.316, 16.013], [1.489, 0.704, 15.345], [3.415, 3.92, 18.656], [1.89, 1.68, 16.694], [6.493, 0.808, 16.475], [7.235, 7.441, 16.185], [0.43, 3.812, 18.83], [0.87, 3.087, 12.423], [10.1, 8.282, 15.586], [5.691, 6.432, 20.641], [7.0, 0.964, 18.223], [4.858, 0.767, 16.351], [2.633, 7.759, 16.918], [0.998, 1.717, 14.094], [8.796, 8.288, 14.614]]}, "run_times": ["melt and quench of 2 cells with the learned potential PET-MAD, 64 runs (168 atoms): 2,280 to 5,525 s each on 4 vCPUs (AMD EPYC, Intel Xeon).", "r²SCAN relaxation, 128 runs (168 atoms): 89 to 735 s each on 16 vCPUs (AMD EPYC, Intel Xeon).", "HSE06 single point, 4 runs (168 atoms): 454 to 712 s each on 16 vCPUs (AMD EPYC)."]}